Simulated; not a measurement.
{"formula": "ZrNI", "space_group": "R-3m", "property": "electronic permittivity and Born charges", "method": {"name": "HSE06 perturbation theory, with the ions held, on the structure from r²SCAN+rVV10", "program": "dft", "known_error": "In our tests of HSE06 on 19 crystals without moments, the electronic permittivity was typically 2% from the measured one, and at worst 35% too low."}, "notes": ["The indices and the reflectance, at normal incidence, hold well below the gap and above the vibrations, and the polarisability is by Clausius and Mossotti's relation. A single permittivity is a mean over directions, and the single index and the reflectance follow from the mean electronic permittivity. The principal indices are listed lowest first, and the birefringence is their spread.", "Tensors have x along a and y in the plane of a and b, and a Born tensor is that of the atom at its site's listed position, with a row for each direction of the field.", "The structure's stability wasn't tested in HSE06.", "The values leave out spin–orbit coupling.", "The remaining notes are on the crystal's structure and ground state.", "A real form can lie above another if it is made at high pressure or temperature. DFT can also misrank two forms, as r²SCAN puts rutile above anatase, and hcp Co above bcc.", "With spin–orbit coupling a gap in r²SCAN+rVV10 is usually too narrow, so it needn't be nearer the real one than the gap without."], "caution": "Some of these results are doubtful; see the notes after them.", "values": {"electronic_permittivity": 6.36, "refractive_index": 2.52, "principal_refractive_indices": [2.359, 2.598, 2.598], "birefringence": 0.24, "reflectance_below_the_gap": 0.187, "electronic_polarisability_Å3_per_formula_unit": 9.67, "electronic_permittivity_tensor": [[6.75, 0, 0], [0, 6.75, 0], [0, 0, 5.56]], "born_charges_e": [{"site": "Zr", "mean": 4.29, "tensor": [[4.82, 0, 0], [0, 4.82, 0], [0, 0, 3.24]]}, {"site": "N", "mean": -3.3, "tensor": [[-3.82, 0, 0], [0, -3.82, 0], [0, 0, -2.25]]}, {"site": "I", "mean": -0.99, "tensor": [[-0.99, 0, 0], [0, -0.99, 0], [0, 0, -0.98]]}]}, "structure": {"cell": {"a": 3.724, "c": 31.555}, "sites": [["Zr", "6c", 0, 0, 0.207], ["N", "6c", 0, 0, 0.1392], ["I", "6c", 0, 0, 0.3899]], "relaxed_in": "r²SCAN+rVV10", "starting_structure": "a calculated one from the Materials Project"}, "ground_state": {"method": "r²SCAN+rVV10", "program": "dft", "energy_above_hull_meV_per_atom": 13, "magnetic_order": "none"}, "notes_on_the_results": {"notes": ["Those differ slightly, which adds to the error of any difference between the runs, and can by itself fail a check.", "The field's k-mesh was a little too coarse. So HSE06's response is corrected by two thirds of the change that r²SCAN shows from that mesh to a converged one, since HSE06's electronic permittivity changed by about that share in our tests. Uncorrected, the mean electronic permittivity is 6.28.", "Where the gap without exact exchange is narrow or closed, as it is here, HSE06's electronic permittivity can be far off.", "The remaining notes are on the crystal's structure and ground state.", "The crystal lies 13 meV per atom above another structure of this formula, one from the Materials Project in space group Pmmn.", "At its size, the gap in r²SCAN+rVV10 is typically 20 to 40% too narrow, by our tests, and can be under half the real one."]}, "run_times": {"this_property": ["HSE06 single point (6 atoms, 49 k-points): 7 s on 16 vCPUs (Intel Xeon).", "HSE06 DFPT permittivity and Born charges with their ground state (6 atoms, 49 k-points): 4.7 min on 16 vCPUs (AMD EPYC).", "r²SCAN DFPT permittivity and Born charges with their ground state (6 atoms, 49 k-points): 43 s on 4 vCPUs (AMD EPYC).", "r²SCAN DFPT permittivity and Born charges with their ground state (6 atoms, 128 k-points, further k-points of its own for the field's response): 45 s on 4 vCPUs (AMD EPYC).", "Together these used 83 vCPU-minutes."]}}